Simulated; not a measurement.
{"formula": "Ga2GeTe", "space_group": "I-42d", "property": "large polarons", "method": {"name": "r²SCAN+rVV10, by Fröhlich's model and Feynman's solution of it, from the band masses, the Born charges and the vibrations at Γ, with the response to a field in r²SCAN", "program": "dft", "known_error": "In our tests on six simple semiconductors and halides, the electrons' coupling lay within 20% of the value that follows from measurements in five (listed by Devreese, arXiv:cond-mat/0004497) and was half of it in CuCl (whose measured phonon we took from memory), and holes, edges of d or f bands and compounds of Pb, Bi or Po weren't tested."}, "notes": ["Spin–orbit coupling is left out. Where the edge is made of the p, d or f levels of Te, it can change a mass severalfold, and the other values change with the mass.", "Masses are in electron masses, at the polar phonons' energy from each band edge, and α is the Fröhlich coupling. The model leaves out short-range forces, which can trap a carrier whatever its α.", "The remaining notes are on the crystal's structure and ground state.", "Without spin–orbit coupling, a narrow gap in r²SCAN+rVV10 of a compound of Sb, Te, Hg or Tl can be too wide as well as too narrow.", "With spin–orbit coupling a gap in r²SCAN+rVV10 is usually too narrow, so it needn't be nearer the real one than the gap without."], "caution": "Some of these results are doubtful; see the notes after them.", "values": {"electron_frohlich_coupling": 0.061, "electron_polaron_binding_meV": 1.4, "electron_polaron_mass_m_e": 0.048, "hole_frohlich_coupling": 0.145, "hole_polaron_binding_meV": 3.4, "hole_polaron_mass_m_e": 0.25, "mean_longitudinal_polar_phonon_meV": 23}, "structure": {"cell": {"a": 5.934, "c": 11.883}, "sites": [["Ga", "8d", 0.2056, 0.25, 0.125], ["Ge", "4a", 0, 0, 0], ["Te", "4b", 0, 0, 0.5]], "relaxed_in": "r²SCAN+rVV10", "starting_structure": "a calculated one from the Alexandria database"}, "ground_state": {"method": "r²SCAN+rVV10", "program": "dft", "energy_above_hull_meV_per_atom": 0, "magnetic_order": "none"}, "notes_on_the_results": {"notes": ["ε∞ is 13.60 and ε₀ is 16.1, and 1/ε∞ − 1/ε₀, as a mean over directions, is 0.0114. The longitudinal polar modes that screen most lie between 18 and 35 meV.", "Electrons, at Γ: the conductivity mass is 0.048, and α uses ⟨√m⟩² = 0.048. Summed over the polar modes, α is 0.06, and with a mean phonon of 23 meV the length √(ħ/2mω) is 58.7 Å. The polaron is bound by 1.4 meV, and its mass is 0.048.", "Holes, at Γ: the conductivity mass is 0.24, and α uses ⟨√m⟩² = 0.27, over 2 bands. Summed over the polar modes, α is 0.14, and with a mean phonon of 23 meV the length √(ħ/2mω) is 24.7 Å. The polaron is bound by 3.4 meV, and its mass is 0.25. With the band's anisotropy, the coupling is taken to add to the polaron's mass as α = 0.17 would in a round band. By direction and band, the masses run from about 0.039 to 2.5 or more, so one mass stands for them only roughly.", "With so narrow a calculated gap, ε∞ and a light band's mass can be far off, and the polarons' values with them."]}, "run_times": {"this_property": ["r²SCAN+rVV10 finite-difference Γ-point phonons with their ground state (8 atoms, 200 k-points): 1.8 min on 16 vCPUs (AMD EPYC).", "r²SCAN DFPT permittivity and Born charges with their ground state (8 atoms, 200 k-points, 2,240-point k-mesh for the field's response in a reduced basis): 20 min on 32 vCPUs (AMD EPYC).", "r²SCAN+rVV10 single point with band energies, 2 runs (8 atoms, 147 k-points): 33 s (bands at 4 k-points) and 58 s (bands at 49 k-points) on 4 vCPUs (Intel Xeon).", "Together these used 11 vCPU-hours."]}}